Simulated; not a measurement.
{"formula": "Sr2MgS3", "space_group": "Pnma", "property": "refractive index and optical absorption", "method": {"name": "r²SCAN by independent particles, moved to HSE06's gap, without excitons, local fields, phonons or spin–orbit coupling", "program": "dft", "known_error": "In our tests on 54 crystals with direct gaps over 1.2 eV, it missed the refractive index measured below the gap by 3% on average, while Abbe numbers were about a quarter too high, and absorption near the edge was often only half the measured."}, "notes": ["The onsets share the error of HSE06's gap. In our tests on 150 semiconductors to which it gave 1 to 4 eV, HSE06 missed the measured gap by 0.3 eV on average, and was up to about 1 eV too narrow in ionic ones.", "The remaining notes are on the crystal's structure and ground state.", "The gap in r²SCAN is typically 20 to 30% too narrow, by our tests."], "values": {"refractive_index_at_long_wavelengths": 2.1, "electronic_permittivity": 4.39, "refractive_index_at_589_nm": 2.17, "refractive_index_at_589_nm_by_polarisation": {"along a": 2.18, "along b": 2.16, "along c": 2.17}, "birefringence_at_long_wavelengths": 0.012, "birefringence_at_589_nm": 0.016, "abbe_number": 21, "onset_of_direct_absorption_at_1_per_μm_eV": 3.97, "onset_above_band_gap_eV": 0.42, "onset_of_direct_absorption_at_10_per_μm_eV": 4.63, "direct_absorption_at_589_nm_per_μm": 0, "efficiency_of_an_ideal_solar_cell_0.5_μm_thick_by_direct_absorption_percent": 0.1}, "structure": {"cell": {"a": 8.663, "b": 4.122, "c": 16.564}, "sites": [["Sr", "4c", 0.0934, 0.25, 0.2178], ["Sr", "4c", 0.2161, 0.25, 0.9516], ["Mg", "4c", 0.1081, 0.25, 0.6247], ["S", "4c", 0.0357, 0.25, 0.4031], ["S", "4c", 0.1648, 0.25, 0.7695], ["S", "4c", 0.3679, 0.25, 0.5723]], "relaxed_in": "r²SCAN", "starting_structure": "a calculated one from the Open Quantum Materials Database"}, "ground_state": {"method": "r²SCAN", "program": "dft", "energy_above_hull_meV_per_atom": 58, "magnetic_order": "none"}, "notes_on_the_results": {"notes": ["Every transition is moved up by 0.55 eV, which makes the least direct gap 3.55 eV, as in HSE06. That is also its band gap.", "The transition across r²SCAN's least direct gap, at Γ, is forbidden or nearly so: its Kane energy 2|p|²/m is under 0.01 eV. The first transition at that point whose mean Kane energy is 1 eV or more lies 0.65 eV higher.", "Direct absorption that is under 1 per μm, but can still matter in a thick piece, begins at the least direct gap of 3.55 eV.", "Some polarisation reaches 1 per μm at 3.90 eV, and at 4.16 eV all of them do, a spread of 0.26 eV. By axis, it is first reached at 3.99 eV along a, 3.90 eV along b and 4.16 eV along c.", "Up to 11 eV, the mean ε₂, smoothed by 0.1 eV, has a peak of 8.2 at 7.6 eV."]}, "run_times": {"this_property": ["HSE06 single point with band energies (24 atoms, 24 k-points, bands at 3 k-points): 33 s on 32 vCPUs (AMD EPYC).", "r²SCAN single point with independent-particle optics (24 atoms, 36 k-points, 18-point k-mesh for the optics, 244 bands, k·p interpolation between the k-points): 2.3 min on 4 vCPUs (AMD EPYC).", "r²SCAN single point with independent-particle optics (24 atoms, 36 k-points, 1 k-point for the optics, 88 empty bands): 36 s on 4 vCPUs (AMD EPYC).", "Together these used 29 vCPU-minutes."]}}